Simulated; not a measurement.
{"property": "capture of carriers at a defect's level", "host": "β-Ga₂O₃", "formula": "Ga2O3", "space_group": "C2/m", "defect": "C on a site of O next to Hf on a site of Ga", "symbol": "C_O–Hf_Ga", "level": "(+2/+1)", "lies_on": "site 1 of O's 3 kinds (3 Ga at a mean 1.91 Å in the crystal) and site 2 of Ga's 2 kinds (6 O at a mean 2.00 Å in the crystal)", "method": "Every value is calculated by DFT, and not measured, in our plane-wave PAW DFT code. Each is under its method's name: the screened hybrid HSE06; DD-r²SCAN, which is r²SCAN with a share of 1/ε∞ = 0.265 of unscreened exact exchange; the middle-range hybrid HISS; or plain r²SCAN, whose gap is too narrow. The cell has 170 sites, on r²SCAN's lattice, with one mean-value k-point and smooth cutoffs centred on 510 eV (HSE06 and HISS) and 540 eV (DD-r²SCAN and r²SCAN). Each charge's start came from a search of many sites, shapes and spins in r²SCAN and HSE06, on an earlier build. HSE06 relaxed those starts. To find two states that a downhill path joins, one charge's structure is then given the other charge and relaxed. Each method relaxed both states at those spins, and followed each along the line through the minima, with closed shells kept unpolarised. Lower electronic states were searched for at both minima's structures, and not at the other points. The points take a looser SCF tolerance than the default, which moved a test's energy by under 0.2 meV. Where the carrier leaves its orbital on the defect, the difference of the two curves is extended as a straight line. Levels have Kumagai and Oba's correction (Phys. Rev. B 89, 195205), and count from that method's own band edges. The ions beyond the cell are added, as a second vibration that a point charge displaces, to the relaxation energies, Huang–Rhys factors, light, barriers and cross-sections. Cross-sections follow Alkauskas, Yan and Van de Walle (Phys. Rev. B 90, 075202), on each method's anharmonic curves. All take HSE06's electron–phonon coupling with the bands within 26 meV of the edge, uncorrected for the cell's charge, and a point charge's Sommerfeld factor at HSE06's harmonic mean mass. That analysis is by our own code. There is no spin–orbit coupling, dispersion term, vibrational entropy or narrowing of the gap by vibrations.", "lab_check": {"result": "This kind missed most of the marks that were set before it was compared with measurements. Only its levels passed. The figures are HSE06's, mostly for Si, Ge and GaN, and no gate oxide or silicon nitride was checked.", "levels": "Passed in HSE06 and DD-r²SCAN, and missed in the other two. 55 of 57 were found, and missed by 0.13 eV on average (10% of the gap), and by up to 0.67. DD-r²SCAN's missed by 0.13, HISS's by 0.18 and r²SCAN's by 0.28. Differences within a host missed by 0.14 eV, which is 90% of their mean size, though those over 0.2 eV had the right sign in 93% of pairs. The only three in oxides (Ga₂O₃ and ZnO) were all about 0.4 eV too shallow (34 to 71% of their depth). HSE06's gaps of GaN and AlN are 8% too narrow, and the other hybrids' 5 to 16% too wide. Oxides' gaps may be further off.", "relaxation_energies": "Missed. 20 were too large by 0.17 eV on average (53% of the measured mean), as an offset and not a factor, and the other hybrids' were larger still. In GaN about 0.07 eV of that comes from how the measured ones are defined. Changes within a host were good to 28%, and those over 0.1 eV had the right sign in 96% of pairs. Ten phonon energies were 37% too low, largely as they leave out the ions beyond the cell.", "light": "Missed. All 16 energies were too low, by 0.45 eV on average (17%; DD-r²SCAN's missed by 12% and HISS's by 11%) and by up to 1.3 in ZnO, though changes over 0.2 eV within a host all had the right sign. Ten widths in GaN were within 11% on average, but their order was unreliable.", "cross_sections": "Missed badly. 30 of 44 got a value. The 16 that release under three times their relaxation energy were off by a median factor of 10, and by up to 10⁵. The other 14 were off by a median factor of about 6,000, and by up to 10¹⁰ or more, nearly all too low, as were all 7 at attractive centres.", "barriers": "Missed. The cross-sections' own had a value for only 11, which missed by 0.02 eV on average, or as much as their size. Of the 16 classical barriers on the curves, 8 were under 0.1 eV, and the rest were 0.12 to 2.3 eV. So a high barrier or a small cross-section here doesn't show that the real capture is slow."}, "known_error": "A random sample, of 69 levels of 25 defects, was repeated in HSE06 in a cell about twice as large, at one k-point. In gaps over 2 eV the levels moved by 0.3% of the gap on average, the relaxation energies by 1.5% of their mean and the barriers by 5% of theirs. In narrower gaps those were 1.3%, 7% and 27%, the last mostly in a few cases. Cross-sections typically moved under twofold, but at worst by over 10⁵ (in Ge). By the later, fuller set of those repeats, about one in nine distances between the minima, and one in seven Huang–Rhys factors, moved by 10% or more. Searching 26 crossings in all coordinates changed their barriers by about 20% of their mean, and lowered 5 by over 0.1 eV. In a small cell, VASP's HSE06 repeated 172 sums of the two relaxation energies to 0.3% of their mean in the wider gaps, and to 0.5% in the narrower. In one more it ended in another electronic state, and was 55% higher. A barrier that rests on an extended curve is rough. Searching 61 defects again, with three times the random moves, found a lower state at 7 of their 183 stable charges (4%).", "definitions": "Q is the mass-weighted distance along the straight line from the higher charge's minimum (x = 0) to the lower's (x = 1). A charge's relaxation energy is its energy at the other's structure above its own minimum. Its phonon energy is from the cell's curvature along Q about that minimum, and its Huang–Rhys factor counts the phonons in its relaxation. A barrier on the curves is the least classical energy at which the two states meet, with the carrier at its band's edge. Tunnelling or a crossing off the line can make a real activation energy far lower, and a repulsive centre's field adds to it. Marcus's is (released − λ)²/4λ, for the mean relaxation energy λ, where the two are within twofold. A capture is inverted if it releases more than the final charge's relaxation energy. Light's energies are vertical ones, between the level and that band's edge. They're given where they lie in the gap and both charges keep the carrier on the defect, and don't show that it glows. A width is at half height, for a Gaussian. It takes one vibration along the line for all those in the cell, and so is narrower than they would give wherever soft and stiff ones both take part. A cross-section is for direct capture by many phonons alone, into one final structure, and is the coefficient over √(3kT/m), with the density-of-states mass. It leaves out capture through excited or hydrogen-like states, other vibrations, Auger capture and light, so a real one can be far larger. The carrier is taken to be in its band, though many oxides trap holes by themselves. A host's atom between the sites, with an empty site beside it, has sometimes just swung aside by about 1 Å, with its bonds whole. A small v is a vacancy.", "notes_with_values_in_HSE06_unless_they_name_another_method": ["In this host HSE06 traps a hole with no defect, about 0.24 eV from its band's edge. So a defect binds one only by as much as its level is deeper than that.", "Some of these results are doubtful; see the notes after them."], "band_gap_eV": {"HSE06": 4.21, "DD-r²SCAN": 5.54, "HISS": 5.39, "r²SCAN": 3.02}, "level_above_valence_band_eV": {"HSE06": 2.68, "DD-r²SCAN": 3.48, "HISS": 3.4, "r²SCAN": 1.83}, "distance_between_the_minima_u½Å": {"HSE06": 2.71, "DD-r²SCAN": 2.85, "HISS": 2.95, "r²SCAN": 2.55}, "longest_move_of_an_atom_Å": {"HSE06": 0.15, "DD-r²SCAN": 0.15, "HISS": 0.15, "r²SCAN": 0.14}, "part_of_each_relaxation_energy_from_ions_beyond_the_cell_eV": 0.3, "states": [{"charge": 2, "net_spin_μB": 1, "structure_in_HSE06": "One O lies between the sites, with 1 C at 1.37 Å and 2 Ga at 1.93 to 2.34 Å. One C lies 0.67 Å from a 3-fold site of O, with 1 O at 1.37 Å, 2 Ga at 1.98 to 2.13 Å and 1 Hf at 2.35 Å. One Hf lies on a 6-fold site of Ga, with 5 O at 2.03 to 2.16 Å and 1 C at 2.35 Å. A 3-fold site of O is empty, 1.13 Å from the O, 2.44 Å from the C and 4.62 Å from the Hf.", "relaxation_energy_eV": {"HSE06": 1.25, "DD-r²SCAN": 1.33, "HISS": 1.36, "r²SCAN": 1.17}, "phonon_energy_meV": {"HSE06": 32, "DD-r²SCAN": 32, "HISS": 32, "r²SCAN": 33}, "Huang_Rhys_factor": {"HSE06": 33.0, "DD-r²SCAN": 36.0, "HISS": 37.0, "r²SCAN": 30.0}}, {"charge": 1, "net_spin_μB": 0, "structure_in_HSE06": "One C lies 0.66 Å from a 3-fold site of O, with 1 O at 1.50 Å, 2 Ga at 1.97 to 2.10 Å and 1 Hf at 2.15 Å. One Hf lies on a 6-fold site of Ga, with 5 O at 2.05 to 2.28 Å and 1 C at 2.15 Å. Those two atoms are 2.16 Å apart. Of the host's other atoms, these have drawn apart: Ga–O from 1.94 to 3.12 Å.", "relaxation_energy_eV": {"HSE06": 1.25, "DD-r²SCAN": 1.33, "HISS": 1.36, "r²SCAN": 1.17}, "phonon_energy_meV": {"HSE06": 34, "DD-r²SCAN": 34, "HISS": 33, "r²SCAN": 35}, "Huang_Rhys_factor": {"HSE06": 31.0, "DD-r²SCAN": 34.0, "HISS": 36.0, "r²SCAN": 29.0}}], "electron_capture": {"reaction": "C_O–Hf_Ga(+2) + e⁻ → C_O–Hf_Ga(+1)", "centre": "attractive", "energy_released_eV": {"HSE06": 1.53, "DD-r²SCAN": 2.06, "HISS": 1.99, "r²SCAN": 1.19}, "barrier_on_the_curves_eV": {"HSE06": 0.02, "HISS": 0.08, "r²SCAN": 0.0}, "Marcus's_barrier_eV": {"HSE06": 0.02, "DD-r²SCAN": 0.1, "HISS": 0.07, "r²SCAN": 0.0}, "emitted_light_eV": {"HSE06": 0.28, "DD-r²SCAN": 0.73, "HISS": 0.63}, "its_width_at_0_K_eV": {"DD-r²SCAN": 0.55}, "absorbed_light_that_frees_the_carrier_eV": {"HSE06": 2.78, "DD-r²SCAN": 3.38, "HISS": 3.34, "r²SCAN": 2.36}, "direct_multiphonon_cross_section_at_300_K_cm²": {"HSE06": 9.4e-14, "DD-r²SCAN": 9.6e-15, "HISS": 2.1e-14, "r²SCAN": 1.2e-13}, "its_range_among_the_hybrids_in_decades": 1.0, "in_HSE06": {"coupling_eV_per_u½Å": 0.033, "coupling_taken_at": "C_O–Hf_Ga(+1)", "Sommerfeld_factor_at_300_K": 15.0, "coefficient_at_300_K_cm³_per_s": 2.1e-06, "cross_section_cm²": {"150 K": 1.7e-13, "450 K": 6.3e-14}, "its_activation_energy_near_300_K_eV": -0.02}}, "hole_capture": {"reaction": "C_O–Hf_Ga(+1) + h⁺ → C_O–Hf_Ga(+2)", "centre": "repulsive", "energy_released_eV": {"HSE06": 2.68, "DD-r²SCAN": 3.48, "HISS": 3.4, "r²SCAN": 1.83}, "Marcus's_barrier_eV": {"HSE06": 0.41, "DD-r²SCAN": 0.88, "HISS": 0.77, "r²SCAN": 0.09}, "emitted_light_eV": {"HSE06": 1.43, "DD-r²SCAN": 2.16, "HISS": 2.05, "r²SCAN": 0.66}, "its_width_at_0_K_eV": {"HSE06": 0.55, "DD-r²SCAN": 0.56, "HISS": 0.56}, "absorbed_light_that_frees_the_carrier_eV": {"HSE06": 3.93, "DD-r²SCAN": 4.81, "HISS": 4.76, "r²SCAN": 3.0}, "doubts_on_the_cross_section": "A point charge overstates the repulsion of so heavy or weakly screened a carrier.", "direct_multiphonon_cross_section_at_300_K_cm²": {"HSE06": 2.5e-24, "DD-r²SCAN": "under 1e-24", "HISS": "under 1e-24", "r²SCAN": 6.3e-21}, "in_HSE06": {"coupling_eV_per_u½Å": 0.014, "coupling_taken_at": "C_O–Hf_Ga(+2)", "Sommerfeld_factor_at_300_K": 1.4e-05, "coefficient_at_300_K_cm³_per_s": 1.5e-17, "cross_section_cm²": {"150 K": "under 1e-24", "450 K": 8.2e-23}, "its_activation_energy_near_300_K_eV": 0.22}}, "agreement_between_methods": {"the_level_lies": {"in the gap's upper half": "HSE06, DD-r²SCAN, HISS and r²SCAN"}, "the_lower_barrier_on_the_curves_is": {"the electron's": "HSE06, DD-r²SCAN, HISS and r²SCAN"}, "the_electron's_capture_is": {"inverted": "HSE06, DD-r²SCAN, HISS and r²SCAN"}, "the_hole's_capture_is": {"inverted": "HSE06, DD-r²SCAN, HISS and r²SCAN"}, "range_of_λ_among_the_hybrids_as_percent_of_its_mean": 8}, "atoms_in_HSE06": {"orbital_that_takes_the_carrier": "By Löwdin's projections at x = 0.5 and one k-point, which can make like atoms differ, it has 48% on C1 (mostly p), 15% on O1 (mostly p) and 14% on Hf1 (mostly d), and 1% on the half of the atoms that is furthest from the defect.", "bonds_and_near_distances_that_change_most_Å_from_+2_to_+1": ["Ga3–O1 2.344 → 2.137", "C1–Hf1 2.349 → 2.155", "O6–Hf1 2.157 → 2.283", "O1–C1 1.372 → 1.496", "Ga4–O5 2.156 → 2.244", "O4–Ga6 2.117 → 2.030"], "columns": "atom | place at x = 0, in Å from the defect's middle | move to x = 1, in Å | moments at x = 0 and 1, in μB | Bader charges likewise", "nearest_atoms": ["O1 | 0.64 -0.54 -0.36 | 0.07 -0.05 -0.11 | 0.19 0.00 | -1.23 -1.21", "C1 | -0.57 -0.02 0.01 | 0.07 0.12 0.05 | 0.46 0.00 | -0.42 -0.85", "Hf1 | -1.38 1.75 1.33 | 0.06 -0.06 -0.06 | 0.12 0.00 | 2.70 2.62", "Ga1 | 1.78 -1.12 1.07 | -0.01 0.01 -0.07 | 0.01 0.00 | 1.98 1.97", "Ga2 | -1.58 0.32 -1.66 | 0.00 -0.02 0.08 | 0.04 0.00 | 1.78 1.74", "O2 | -1.09 3.40 0.18 | 0.01 0.01 0.00 | 0.00 0.00 | -1.35 -1.35", "O3 | -3.39 1.78 1.00 | 0.01 -0.01 0.00 | 0.00 0.00 | -1.35 -1.36", "O4 | 0.55 1.84 2.08 | 0.01 0.06 0.07 | 0.01 0.00 | -1.37 -1.37", "Ga3 | 1.64 0.49 -2.22 | -0.05 -0.03 0.10 | 0.00 0.00 | 2.04 2.04", "Ga4 | -1.43 -1.30 1.48 | 0.03 0.02 -0.12 | 0.04 0.00 | 1.91 1.84", "O5 | -1.60 0.31 2.89 | 0.02 0.02 0.01 | 0.00 0.00 | -1.37 -1.37", "O6 | -1.59 3.32 2.80 | 0.01 0.04 0.00 | 0.01 0.00 | -1.36 -1.36", "Ga5 | 1.71 -2.89 -2.34 | -0.01 0.01 0.01 | 0.00 0.00 | 2.01 2.01", "O7 | 1.84 -1.20 -3.41 | -0.01 -0.01 0.01 | 0.00 0.00 | -1.33 -1.34", "Ga6 | 0.32 3.37 3.52 | -0.01 0.00 0.01 | 0.00 0.00 | 2.05 2.05"]}, "curves_in_HSE06": {"columns": "x | Q in u½Å | the cell's energy in eV above its own minimum, of C_O–Hf_Ga(+2) | of C_O–Hf_Ga(+1). Brackets mark a point that the curve leaves out, as one charge's electrons are changing their state there or before it, and a dash one that wasn't obtained.", "points": ["-1.75 | -4.74 | 2.580 | –", "-1.26 | -3.43 | 1.388 | (3.569)", "-0.81 | -2.21 | 0.592 | (2.698)", "-0.39 | -1.05 | 0.136 | 1.761", "0.00 | 0.00 | 0.000 | 0.957", "0.25 | 0.68 | 0.059 | 0.551", "0.50 | 1.36 | 0.236 | 0.250", "0.75 | 2.04 | 0.533 | 0.064", "1.00 | 2.71 | 0.954 | 0.000", "1.37 | 3.72 | 1.809 | 0.149", "1.74 | 4.73 | 2.927 | 0.612", "2.11 | 5.72 | (4.263) | 1.414", "2.48 | 6.73 | – | 2.617"]}, "host_crystal": {"primitive_cell_Å": ["0.0000 3.0398 0.0000", "-1.3888 0.0000 5.6410", "6.1283 -1.5199 0.0022"], "supercell_matrix": [[-2, -2, -1], [-4, 1, 0], [1, -1, -2]], "nearest_image_Å": 12.6, "means_over_directions_in_r²SCAN": {"optical_permittivity": 3.78, "static_permittivity": 11.0, "mean_longitudinal_optical_phonon_meV": 80}, "masses_of_one_band_and_valley_in_HSE06": {"electron": {"density_of_states": 0.27, "harmonic_mean": 0.27}, "hole": {"density_of_states": 3.7, "harmonic_mean": 3.6}}}, "notes_on_the_results": {"notes_with_values_in_HSE06_unless_they_name_another_method": ["This C_O–Hf_Ga(+1) lies 0.72 eV above the lowest that was found at that charge, which lies on site 2 of Ga's 2 kinds (6 O at a mean 2.00 Å in the crystal) and site 3 of O's 3 kinds (3 Ga at a mean 1.87 Å in the crystal). The level between the two charges' lowest states, which needs a change of site, is at 1.96 eV from the valence band's edge.", "In the search for starts this pair at +2 and +1 lay above its separated parts at every Fermi level, so there it isn't bound, and would last only while they can't move."]}, "run_times": ["HSE06 relaxation and search for lower electronic states in our DFT code, 4 runs (170 atoms): 22 to 31 s each on one H100.", "HSE06 in our DFT code: both charges' relaxations, the points of both curves, and the searches for lower electronic states (170 atoms): 200 s on one H100.", "HSE06 relaxation of the perfect supercell, and band edges in the primitive cell, in our DFT code (170 atoms): 19 s on one H200.", "HSE06 electron–phonon couplings with the band edges in our DFT code (170 atoms): 212 s on one H100.", "DD-r²SCAN in our DFT code: both charges' relaxations, the points of both curves, and the searches for lower electronic states (170 atoms): 275 s on one H100.", "DD-r²SCAN relaxation of the perfect supercell, and band edges in the primitive cell, in our DFT code (170 atoms): 17 s on one H200.", "HISS in our DFT code: both charges' relaxations, the points of both curves, and the searches for lower electronic states (170 atoms): 353 s on one H100.", "HISS relaxation of the perfect supercell, and band edges in the primitive cell, in our DFT code (170 atoms): 51 s on one H200.", "r²SCAN in our DFT code: both charges' relaxations, the points of both curves, and the searches for lower electronic states (170 atoms): 889 s on 32 vCPUs (Intel Xeon 6975P-C).", "r²SCAN relaxation of the perfect supercell, and band edges in the primitive cell, in our DFT code (170 atoms): 20 s on 32 vCPUs (AMD EPYC)."]}